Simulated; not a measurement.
{"formula": "CrCmOS2", "space_group": "C2/m", "property": "electric field gradients and quadrupole couplings", "method": {"name": "r²SCAN", "program": "dft", "known_error": "In our tests on 74 crystals, none a known magnet or with a U, 83 quadrupole couplings lay typically 10% from the measured ones, but small ones can be far off, and in four salts with nearly degenerate d orbitals Fe's Mössbauer splittings were mostly 1.6 to 3 times too large."}, "notes": ["The gradients are for atoms at rest. Vzz is the tensor's principal value of largest size. A coupling is the size of eQVzz/h, for the isotope's tabulated quadrupole moment Q (Stone, IAEA, INDC(NDS)-0833, 2021). A site's number counts its element's sites in the structure's order.", "Spin–orbit coupling is left out, which can move the gradients at and beside Cm. In our tests it moved some heavy elements' by next to nothing, and Bi's in Bi₂Se₃ by over half.", "The gradients are those of the magnetic state, whose order, uneven filling of the orbitals or slight distortion can give a site a gradient or an asymmetry that the structure's symmetry forbids. Where it makes a site's atoms differ, the largest is given. An NQR line leaves out the hyperfine field of that order, which would split it.", "The remaining notes are on the crystal's structure and ground state.", "Nearly all the compounds of Cm from which the hull is built are copies of like elements' compounds, so a missing competing phase is likelier than usual.", "r²SCAN can choose the wrong magnetic order, or give one to a crystal that really has none."], "caution": "The crystal's structure or ground state is in some doubt; see the notes after the results.", "structure": {"cell": {"a": 11.465, "b": 3.662, "c": 7.861, "beta": 90.37}, "sites": [["Cr", "2a", 0, 0, 0], ["Cr", "2d", 0, 0.5, 0.5], ["Cm", "4i", 0.2336, 0, 0.2926], ["O", "4i", 0.334, 0, 0.5604], ["S", "4i", 0.0453, 0, 0.6986], ["S", "4i", 0.3634, 0, 0.9701]], "relaxed_in": "r²SCAN", "starting_structure": "a guess, made by putting other elements into another crystal's structure, with its cell estimated from like compounds, by learned potentials and a fit to DFT's volumes"}, "values": {"sites": {"Cr1": {"Vzz_1e21_V_per_m2": 1.75, "asymmetry": 0.62, "isotope": "53Cr", "quadrupole_coupling_size_MHz": 6.34, "highest_NQR_line_MHz": 3.37}, "Cr2": {"Vzz_1e21_V_per_m2": -7.23, "asymmetry": 0.13, "isotope": "53Cr", "quadrupole_coupling_size_MHz": 26.2, "highest_NQR_line_MHz": 13.2}, "Cm": {"Vzz_1e21_V_per_m2": null}, "O": {"Vzz_1e21_V_per_m2": 3.26, "asymmetry": 0.18, "Vzz_axis": "towards a neighbouring Cr", "isotope": "17O", "quadrupole_coupling_size_MHz": 2.02, "highest_NQR_line_MHz": 0.601}, "S1": {"Vzz_1e21_V_per_m2": -3.55, "asymmetry": 0.3, "isotope": "33S", "quadrupole_coupling_size_MHz": 5.96, "highest_NQR_line_MHz": 3.02}, "S2": {"Vzz_1e21_V_per_m2": -4.78, "asymmetry": 0.68, "isotope": "33S", "quadrupole_coupling_size_MHz": 8.02, "highest_NQR_line_MHz": 4.31}}}, "ground_state": {"method": "r²SCAN", "program": "dft", "energy_above_hull_meV_per_atom": 0, "magnetic_order": "antiferromagnetic", "kind_of_order_is_decided_in_this_method": false}, "notes_on_the_results": {"notes": ["In 10²¹ V/m², Vzz comes out as +39.7 (asymmetry 0.35) at Cm. That isn't given as a value, since the f shell may be partly filled, and this calculation can't be relied on for which of its orbitals are filled.", "By Löwdin's projections, O's p orbital along the axis of Vzz holds 1.61 electrons, and the two across it 1.67 each on average. These counts move charge from anions to cations, so they compare only between sites with like neighbours, and to about 0.03 electron. In our tests an imbalance of under 0.2 electron followed the gradient poorly.", "The remaining notes are on the crystal's structure and ground state.", "The magnetic order is undecided, since the lowest states are too close to rank with confidence.", "The gap depends on the order: in r²SCAN and on the same k-points, another state, with a net moment of 4.0 μB per formula unit, has a gap that is 0.13 eV narrower.", "Without a U, the gap in r²SCAN of a compound with moments on an open d shell can be several times too narrow."]}, "run_times": {"this_property": ["r²SCAN single point with electric field gradients (20 atoms, 120 k-points, spin-polarised): 93 s on 16 vCPUs (Intel Xeon).", "r²SCAN single point (20 atoms, 120 k-points, spin-polarised): 82 s on 16 vCPUs (Intel Xeon).", "Together these used 47 vCPU-minutes."]}}